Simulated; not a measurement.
{"film": "amorphous Ga–Zn oxide (Ga:Zn = 1:1)", "defect": "an added O₂ molecule", "series": "O₂ molecules in amorphous Ga–Zn oxide (Ga:Zn = 1:1), from site to site", "method": "Plane-wave PAW DFT in our DFT code, at the one k-point (¼, ¼, ¼) and at the film's own fixed lattice. r²SCAN found the structures, with the middle of a smooth cutoff at 330 eV in the searches and then at 540 eV. HSE06, DD-PBE0 and HISS are single points at those structures, at 510 eV. DD-PBE0 has 1/ε∞ = 0.306 of exact exchange, by the film's calculated ε∞, and HISS is a double range-separated hybrid. An even number of electrons was relaxed without spin, and then tested for a lower magnetic state in r²SCAN, but not in the hybrids. \"HSE06, relaxed\" is no single point, but has each structure converged again in HSE06. At each charge DFT relaxed starting structures about the site. Where a first round of those gave a form of the wanted sort, with an even number of electrons, a learned potential proposed more. The lowest form of that sort was taken, which needn't be the lowest in the cell. Where hops were searched, it then settled, step by step, into any lower minimum that it reaches with its charge kept, either over less than 0.2 eV or, if that minimum is no hop away, by a way no higher than its lowest hop. The film wasn't annealed about it. The two added O stay bonded: as a molecule at 0, a superoxide at −1 and a peroxide at −2. Unlike other even forms, the molecule was relaxed with spin, as a triplet, and has to keep at least 1.4 of its spin of 2 on its own atoms. Two separate added O may lie lower, and so may the charge −4, as two oxide ions. The first starts lay within about 3.5 Å of the chosen O, and were followed wherever they relaxed to. No dispersion correction was added, which would lower a molecule's energy in the film. Its turning and rattling are treated as harmonic vibrations, which is crude in a wide void. A formation energy has the Fermi level at the same method's conduction edge, counts O from ½O₂ at rest, and has Kumagai and Oba's correction for a charge's images. A level (q/q′) is the Fermi level at which those charges' lowest forms tie. Unless they say otherwise, levels are counted from the same method's conduction edge in the perfect cell, with its atoms at rest, so a positive one is in the band. The valence edge is that cell's highest filled level, and a level under it means that the holes would rather be in the band. Two charges' forms may lie at different places, and what is calculated from both then includes the energy of that move. The edges are from a 2×2×2 mesh through Γ. Electrons that spread over more than a quarter of the atoms are the band's, and give no value. Atoms' charges and spins, lengths and harmonic wavenumbers are r²SCAN's, the last with all but the defect's own atoms held. A free energy adds the ideal gases, those atoms' modes and an O₂'s spin states, less the chosen O's three modes for each O of the film that those atoms include or replace, and no other change in the film's vibrations or edges. To see whether the glass itself had relaxed, each of r²SCAN's forms was undone and relaxed, which can miss a gain. A form one hop away wasn't, and may include one. It's the end of a hop that was recorded, and others may end lower. In, Ga and Zn count as bonded to O, F or N within 2.65, 2.35 and 2.5 Å, and to Cl within 0.35 more. Two anions are bonded within 2.1 Å, or 2.3 with Cl. A metal's count of O leaves out an added O₂. Its bond to O is broken or made if it passes that length by 0.15 Å on both sides. Coordinates are in Å from the middle of the defect's anions, or from the O that has most of a lone hole, as are a form's distances to the chosen site and to other forms. The film's change leaves out any atom that is added or taken out, with its bonds.", "film's_making": "The film is modelled by 8 cubic, periodic and stoichiometric cells of 162 atoms, with no surface and no hydrogen of their own. A learned potential cooled each from a melt, at 10 K/ps from 1,900 to 700 K, at no pressure. r²SCAN relaxed the cells to zero pressure, though a cube keeps a shear stress of about 1 GPa, and aged them: it put a vacancy (neutral, and +2) or a proton at each O, or a hydride beside each metal atom, relaxed, undid that and relaxed again, and kept any form that was over 0.04 eV lower with no O–O or metal–metal bond. A wider search can still find lower ones. A sputtered or ALD film isn't made so, and its structure may differ.", "known_errors": "At 30 sites of ten such defects in three compositions, r²SCAN's search was repeated with up to twice the starts and other random shakes. Of their 55 forms, 51 kept their energy within 0.05 eV. The other four differed by 0.3 to 0.5 eV (20 to 35% of r²SCAN's mean gap), two each way, so a search can miss a lower form. In cells four times as large, relaxed again in r²SCAN at the lower cutoff and with no new search, 55 formation energies moved by 0.13 eV, and 39 levels by 0.12 (root mean squares; both about 9% of that gap). Those of charged added O, of two holes and of two trapped electrons moved by up to 0.5. At the same structures, 16 r²SCAN levels differed in VASP by 0.04 eV, and 47 formation energies by 0.08 (root mean squares; 3 and 6% of that gap). From each method's conduction edge, 27 two-electron levels of added O, and of N, F or Cl in an O's place, lay on average 0.60 eV higher in r²SCAN than in the RPA with G₀W₀'s edge, and 0.42 higher in HSE06 (20 and 14% of G₀W₀'s gap). DD-PBE0's and HISS's differed from the RPA's by 2 and 4% of it (root mean squares).", "lab_check": "No energy or level of this defect in an amorphous film was compared with a measurement, so those and their trends with composition are unchecked. We found no sound measured energy of a peroxide of In, Ga or Zn. In crystals, the enthalpies of making Li₂O₂, SrO₂ and BaO₂ from their metals' oxides and O₂ were compared with measured ones, at 298 K and with r²SCAN's harmonic modes. HSE06's were too high by 0.29 eV for each added O (a root mean square; 49% of their size), which misses our bar of 0.2 eV, DD-PBE0's by 49%, HISS's by 41% and r²SCAN's by 27%. HSE06's changes between metals were off by 17% of the measured changes, within our bar of 50%. HSE06's gap of amorphous InGaZnO₄ is 21% under measured ones, and DD-PBE0's and HISS's are 8 to 9% over.", "cell": {"atoms": "Ga36 Zn36 O90", "side_Å": 12.66, "film's_density_g/cm³": 5.17}, "site": "cell 6, site 73, an O that was chosen beside its cell's widest void", "cell's_gap_eV": {"r²SCAN": 1.76, "HSE06": 2.97, "DD-PBE0": 4.23, "HISS": 3.91, "HSE06, relaxed": 2.98}, "calculated_static_permittivity_in_the_correction": 10.8, "charges": [{"charge": "0", "starting_structures": "28, of which 3 shared their charge with a band, or had another spin on the molecule", "it_is": "a triplet O₂ molecule", "bonds": ["O–O at 1.212 Å"], "its_anions": [{"atom": "O", "its_metals_(and_how_many_O_each_has)": "none", "Bader_charge_e": -0.06, "spin": 0.91}, {"atom": "O", "its_metals_(and_how_many_O_each_has)": "Zn at 2.39 Å (4 O)", "Bader_charge_e": -0.08, "spin": 0.89}], "from_the_chosen_site_Å": 2.14, "film's_change": {"furthest_move": "Zn by 0.84 Å", "move_over_0.5_Å": "1 Zn", "bonds_broken": "1 Zn–O", "bonds_made": "1 Zn–O"}, "its_own_atoms'_wavenumbers_cm⁻¹": [1524, 264, 222, 164, 149, 108], "formation_energy_eV": {"r²SCAN": 1.05, "HSE06": 1.52, "DD-PBE0": 1.49, "HISS": 1.48, "HSE06, relaxed": 1.5}, "to_add_for_a_free_energy_eV": {"against": "0.2 bar of O₂", "100 °C": 0.65, "250 °C": 0.89}}, {"charge": "−1", "starting_structures": "14", "it_is": "a superoxide ion", "bonds": ["O–O at 1.320 Å"], "its_anions": [{"atom": "O", "its_metals_(and_how_many_O_each_has)": "Ga at 2.14 Å (4 O), Zn at 2.33 Å (4 O)", "Bader_charge_e": -0.38, "spin": 0.47}, {"atom": "O", "its_metals_(and_how_many_O_each_has)": "Ga at 2.03 Å (4 O), Ga at 2.16 Å (4 O)", "Bader_charge_e": -0.47, "spin": 0.35}], "from_the_chosen_site_Å": 2.22, "film's_change": {"furthest_move": "O by 0.71 Å", "move_over_0.5_Å": "1 O and 1 Zn", "bonds_made": "1 Zn–O"}, "atoms_within_3.5_Å_xyz": "O -0.51 -0.15 -0.39; O 0.51 0.15 0.39; Ga 0.34 -0.36 2.35; Ga 1.18 2.20 0.21; Ga -2.05 -1.37 0.45; O -0.68 -1.80 1.70; Zn -2.08 1.56 -0.66; O -0.51 2.70 -0.34; O 2.35 1.29 -1.04; O 1.09 1.74 2.06; O -2.88 0.28 0.58; O 1.26 -2.45 -1.27; O 0.38 -0.10 -3.06; O -1.83 -2.11 -1.34; Zn -1.43 -0.70 -2.74", "its_own_atoms'_wavenumbers_cm⁻¹": [1146, 520, 334, 312, 265, 193], "formation_energy_eV": {"r²SCAN": 0.29, "HSE06": 0.55, "DD-PBE0": 0.02, "HISS": 0.12, "HSE06, relaxed": 0.51}, "of_which_the_images'_correction_in_r²SCAN_eV": 0.12, "to_add_for_a_free_energy_eV": {"against": "0.2 bar of O₂", "100 °C": 0.74}}, {"charge": "−2", "starting_structures": "40", "it_is": "a peroxide ion", "bonds": ["O–O at 1.452 Å"], "its_anions": [{"atom": "O", "its_metals_(and_how_many_O_each_has)": "Zn at 2.00 Å (4 O), Ga at 2.14 Å (4 O), Zn at 2.36 Å (4 O)", "Bader_charge_e": -0.68}, {"atom": "O", "its_metals_(and_how_many_O_each_has)": "Ga at 1.95 Å (4 O), Zn at 2.02 Å (4 O), Zn at 2.16 Å (3 O)", "Bader_charge_e": -0.74}], "from_the_chosen_site_Å": 2.95, "film's_change": {"furthest_move": "O by 0.83 Å", "move_over_0.5_Å": "2 O", "bonds_broken": "1 Zn–O", "bonds_made": "1 Ga–O"}, "its_own_atoms'_wavenumbers_cm⁻¹": [923, 531, 461, 400, 348, 272], "highest_filled_Kohn–Sham_level,_where_it's_over_the_valence_edge_and_lies_at_the_defect,_from_the_conduction_edge_eV": {"r²SCAN": -0.99, "HSE06": -2.25, "DD-PBE0": -3.53, "HISS": -3.2, "HSE06, relaxed": -2.12}, "formation_energy_eV": {"r²SCAN": -0.61, "HSE06": -0.67, "DD-PBE0": -1.73, "HISS": -1.49, "HSE06, relaxed": -0.71}, "of_which_the_images'_correction_in_r²SCAN_eV": 0.52, "to_add_for_a_free_energy_eV": {"against": "0.2 bar of O₂", "100 °C": 0.8}}], "between_the_charges'_forms_in_r²SCAN_Å": {"0 and −1": 3.9, "0 and −2": 4.3, "−1 and −2": 4.2}, "levels_from_the_conduction_edge_eV": {"(0/−2)": {"r²SCAN": -0.83, "HSE06": -1.1, "DD-PBE0": -1.61, "HISS": -1.48, "HSE06, relaxed": -1.11}, "(0/−1)": {"r²SCAN": -0.75, "HSE06": -0.98, "DD-PBE0": -1.47, "HISS": -1.36, "HSE06, relaxed": -1.0}, "(−1/−2)": {"r²SCAN": -0.9, "HSE06": -1.21, "DD-PBE0": -1.75, "HISS": -1.61, "HSE06, relaxed": -1.22}}, "correlation_energy_U,_the_second_electron's_level_less_the_first's_eV": {"r²SCAN": -0.15, "HSE06": -0.24, "DD-PBE0": -0.28, "HISS": -0.24, "HSE06, relaxed": -0.22}, "stablest_of_these_charges_at_the_conduction_edge,_before_any_hop": {"r²SCAN": "−2", "HSE06": "−2", "DD-PBE0": "−2", "HISS": "−2", "HSE06, relaxed": "−2"}, "those_methods_agree_on_it": true, "note_on_the_runs": "A run of rough relaxations has up to four, with the time of all and the steps of the longest.", "run_times": ["rough r²SCAN relaxations of a search, in our DFT code, 7 runs (164 atoms): 414 to 997 s each on 8 vCPUs (AMD EPYC).", "rough r²SCAN relaxations of a search, in our DFT code, 28 runs (162 to 164 atoms): 56 to 2,350 s each on 4 vCPUs (AMD EPYC, AMD EPYC 9755, Intel Xeon).", "relaxations with a learned potential, and not DFT, 2 runs (164 atoms): 3 to 6 s each on one shared H100.", "r²SCAN relaxation and single point, in our DFT code (164 atoms): 521 s on 16 vCPUs (AMD EPYC).", "single points in HSE06, DD-PBE0, HISS, with the search for lower states, in our DFT code, 4 runs (162 to 164 atoms): 36 to 183 s each on one H100.", "HSE06 relaxation and single point, in our DFT code, 4 runs (162 to 164 atoms): 20 to 88 s each on one H100.", "r²SCAN force constants by finite differences, in our DFT code, 4 runs (162 to 164 atoms): 211 to 999 s each on 8 vCPUs (AMD EPYC, Intel Xeon).", "r²SCAN relaxation and single point, in our DFT code, 3 runs (162 to 164 atoms): 225 to 550 s each on 8 vCPUs (AMD EPYC, Intel Xeon).", "the molecule O₂ in each method, in our DFT code (2 atoms): 79 s on one H200.", "single points in r²SCAN, HSE06, DD-PBE0, HISS, with the search for lower states, in our DFT code (162 atoms): 131 s on one H100.", "single points in HSE06, with the search for lower states, in our DFT code (162 atoms): 38 s on one H100."]}